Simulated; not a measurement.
{"property": "capture of carriers at a defect's level", "host": "wurtzite AlN", "formula": "AlN", "space_group": "P6_3mc", "defect": "C on a site of N", "symbol": "C_N", "level": "(+5/+4)", "method": "Every value is calculated by DFT, and not measured, in our plane-wave PAW DFT code. Each is under its method's name: the screened hybrid HSE06; DD-r²SCAN, which is r²SCAN with a share of 1/ε∞ = 0.236 of unscreened exact exchange; the middle-range hybrid HISS; or plain r²SCAN, whose gap is too narrow. The cell has 160 sites, on r²SCAN's lattice, with one mean-value k-point and smooth cutoffs centred on 480 eV (HSE06 and HISS) and 510 eV (DD-r²SCAN and r²SCAN). Each charge's start came from a search of many sites, shapes and spins in r²SCAN and HSE06, on an earlier build. HSE06 relaxed those starts. To find two states that a downhill path joins, one charge's structure is then given the other charge and relaxed. Each method relaxed both states at those spins, and followed each along the line through the minima, with closed shells kept unpolarised. Lower electronic states were searched for at both minima's structures, and not at the other points. The points take a looser SCF tolerance than the default, which moved a test's energy by under 0.2 meV. Where the carrier leaves its orbital on the defect, the difference of the two curves is extended as a straight line. Levels have Kumagai and Oba's correction (Phys. Rev. B 89, 195205), and count from that method's own band edges. The ions beyond the cell are added, as a second vibration that a point charge displaces, to the relaxation energies, Huang–Rhys factors, light, barriers and cross-sections. Cross-sections follow Alkauskas, Yan and Van de Walle (Phys. Rev. B 90, 075202), on each method's anharmonic curves. All take HSE06's electron–phonon coupling with the bands within 26 meV of the edge, uncorrected for the cell's charge, and a point charge's Sommerfeld factor at HSE06's harmonic mean mass. That analysis is by our own code. There is no spin–orbit coupling, dispersion term, vibrational entropy or narrowing of the gap by vibrations.", "lab_check": {"result": "This kind missed most of the marks that were set before it was compared with measurements. Only its levels passed. The figures are HSE06's, mostly for Si, Ge and GaN, and no gate oxide or silicon nitride was checked.", "levels": "Passed in HSE06 and DD-r²SCAN, and missed in the other two. 55 of 57 were found, and missed by 0.13 eV on average (10% of the gap), and by up to 0.67. DD-r²SCAN's missed by 0.13, HISS's by 0.18 and r²SCAN's by 0.28. Differences within a host missed by 0.14 eV, which is 90% of their mean size, though those over 0.2 eV had the right sign in 93% of pairs. The only three in oxides (Ga₂O₃ and ZnO) were all about 0.4 eV too shallow (34 to 71% of their depth). HSE06's gaps of GaN and AlN are 8% too narrow, and the other hybrids' 5 to 16% too wide. Oxides' gaps may be further off.", "relaxation_energies": "Missed. 20 were too large by 0.17 eV on average (53% of the measured mean), as an offset and not a factor, and the other hybrids' were larger still. In GaN about 0.07 eV of that comes from how the measured ones are defined. Changes within a host were good to 28%, and those over 0.1 eV had the right sign in 96% of pairs. Ten phonon energies were 37% too low, largely as they leave out the ions beyond the cell.", "light": "Missed. All 16 energies were too low, by 0.45 eV on average (17%; DD-r²SCAN's missed by 12% and HISS's by 11%) and by up to 1.3 in ZnO, though changes over 0.2 eV within a host all had the right sign. Ten widths in GaN were within 11% on average, but their order was unreliable.", "cross_sections": "Missed badly. 30 of 44 got a value. The 16 that release under three times their relaxation energy were off by a median factor of 10, and by up to 10⁵. The other 14 were off by a median factor of about 6,000, and by up to 10¹⁰ or more, nearly all too low, as were all 7 at attractive centres.", "barriers": "Missed. The cross-sections' own had a value for only 11, which missed by 0.02 eV on average, or as much as their size. Of the 16 classical barriers on the curves, 8 were under 0.1 eV, and the rest were 0.12 to 2.3 eV. So a high barrier or a small cross-section here doesn't show that the real capture is slow."}, "known_error": "A random sample, of 69 levels of 25 defects, was repeated in HSE06 in a cell about twice as large, at one k-point. In gaps over 2 eV the levels moved by 0.3% of the gap on average, the relaxation energies by 1.5% of their mean and the barriers by 5% of theirs. In narrower gaps those were 1.3%, 7% and 27%, the last mostly in a few cases. Cross-sections typically moved under twofold, but at worst by over 10⁵ (in Ge). By the later, fuller set of those repeats, about one in nine distances between the minima, and one in seven Huang–Rhys factors, moved by 10% or more. Searching 26 crossings in all coordinates changed their barriers by about 20% of their mean, and lowered 5 by over 0.1 eV. In a small cell, VASP's HSE06 repeated 172 sums of the two relaxation energies to 0.3% of their mean in the wider gaps, and to 0.5% in the narrower. In one more it ended in another electronic state, and was 55% higher. A barrier that rests on an extended curve is rough. Searching 61 defects again, with three times the random moves, found a lower state at 7 of their 183 stable charges (4%).", "definitions": "Q is the mass-weighted distance along the straight line from the higher charge's minimum (x = 0) to the lower's (x = 1). A charge's relaxation energy is its energy at the other's structure above its own minimum. Its phonon energy is from the cell's curvature along Q about that minimum, and its Huang–Rhys factor counts the phonons in its relaxation. A barrier on the curves is the least classical energy at which the two states meet, with the carrier at its band's edge. Tunnelling or a crossing off the line can make a real activation energy far lower, and a repulsive centre's field adds to it. Marcus's is (released − λ)²/4λ, for the mean relaxation energy λ, where the two are within twofold. A capture is inverted if it releases more than the final charge's relaxation energy. Light's energies are vertical ones, between the level and that band's edge. They're given where they lie in the gap and both charges keep the carrier on the defect, and don't show that it glows. A width is at half height, for a Gaussian. It takes one vibration along the line for all those in the cell, and so is narrower than they would give wherever soft and stiff ones both take part. A cross-section is for direct capture by many phonons alone, into one final structure, and is the coefficient over √(3kT/m), with the density-of-states mass. It leaves out capture through excited or hydrogen-like states, other vibrations, Auger capture and light, so a real one can be far larger. The carrier is taken to be in its band, though many oxides trap holes by themselves. A host's atom between the sites, with an empty site beside it, has sometimes just swung aside by about 1 Å, with its bonds whole. A small v is a vacancy.", "notes_with_values_in_HSE06_unless_they_name_another_method": ["Some of these results are doubtful; see the notes after them."], "band_gap_eV": {"HSE06": 5.59, "DD-r²SCAN": 6.65, "HISS": 6.62, "r²SCAN": 4.91}, "level_above_valence_band_eV": {"HSE06": 0.41, "DD-r²SCAN": 0.84, "HISS": 0.88, "r²SCAN": -0.21}, "distance_between_the_minima_u½Å": {"HSE06": 2.29, "DD-r²SCAN": 2.42, "HISS": 2.45, "r²SCAN": 2.17}, "longest_move_of_an_atom_Å": {"HSE06": 0.26, "DD-r²SCAN": 0.29, "HISS": 0.3, "r²SCAN": 0.24}, "part_of_each_relaxation_energy_from_ions_beyond_the_cell_eV": 0.2, "states": [{"charge": 5, "net_spin_μB": 0, "structure_in_HSE06": "One C lies between the sites, with 2 N at 1.34 to 1.38 Å and 2 Al at 1.91 to 2.24 Å. A 4-fold site of N is empty, 1.95 Å from the C. Of the host's other atoms, these have drawn together: Al–N from 3.08 to 2.09 Å and Al–N from 3.08 to 2.14 Å. Of the host's other atoms, these have drawn apart: N–Al from 1.89 to 2.51 Å and Al–N from 1.90 to 3.15 Å.", "relaxation_energy_eV": {"HSE06": 1.02, "DD-r²SCAN": 1.09, "HISS": 1.18, "r²SCAN": 0.88}, "phonon_energy_meV": {"HSE06": 35, "DD-r²SCAN": 35, "HISS": 36, "r²SCAN": 35}, "Huang_Rhys_factor": {"HSE06": 25.0, "DD-r²SCAN": 27.0, "HISS": 29.0, "r²SCAN": 21.0}}, {"charge": 4, "net_spin_μB": 1, "structure_in_HSE06": "One C lies between the sites, with 2 N at 1.34 to 1.40 Å and 2 Al at 1.90 to 2.22 Å. A 4-fold site of N is empty, 2.09 Å from the C. Of the host's other atoms, these have drawn together: Al–N from 3.08 to 2.17 Å and Al–N from 3.08 to 2.15 Å. Of the host's other atoms, these have drawn apart: N–Al from 1.89 to 2.76 Å and Al–N from 1.90 to 3.17 Å.", "relaxation_energy_eV": {"HSE06": 1.11, "DD-r²SCAN": 1.19, "HISS": 1.23, "r²SCAN": 1.03}, "phonon_energy_meV": {"HSE06": 43, "DD-r²SCAN": 44, "HISS": 45, "r²SCAN": 43}, "Huang_Rhys_factor": {"HSE06": 23.0, "DD-r²SCAN": 24.0, "HISS": 25.0, "r²SCAN": 21.0}}], "electron_capture": {"reaction": "C_N(+5) + e⁻ → C_N(+4)", "centre": "attractive", "energy_released_eV": {"HSE06": 5.18, "DD-r²SCAN": 5.81, "HISS": 5.74, "r²SCAN": 5.11}, "barrier_rests_on_an_extended_curve_in": "HSE06, DD-r²SCAN, HISS and r²SCAN", "barrier_on_the_curves_eV": {"HSE06": "over 2.5", "DD-r²SCAN": "over 2.5", "HISS": "over 2.5", "r²SCAN": "over 2.5"}, "Marcus's_barrier_eV": {"HSE06": "over 2.5", "DD-r²SCAN": "over 2.5", "HISS": "over 2.5", "r²SCAN": "over 2.5"}, "emitted_light_eV": {"HSE06": 4.07, "DD-r²SCAN": 4.62, "HISS": 4.51, "r²SCAN": 4.09}, "its_width_at_0_K_eV": {"HSE06": 0.5, "DD-r²SCAN": 0.49, "r²SCAN": 0.51}, "doubts_on_the_cross_section": "In HSE06 the capture releases over three times its relaxation energy, where one vibration gives far too little, and other routes usually take over. An attractive centre often captures much faster through its hydrogen-like states.", "direct_multiphonon_cross_section_at_300_K_cm²": {"HSE06": "under 1e-24", "DD-r²SCAN": "under 1e-24", "HISS": "under 1e-24", "r²SCAN": "under 1e-24"}, "in_HSE06": {"coupling_eV_per_u½Å": 0.051, "coupling_taken_at": "C_N(+4)", "Sommerfeld_factor_at_300_K": 54.0}}, "hole_capture": {"reaction": "C_N(+4) + h⁺ → C_N(+5)", "centre": "repulsive", "energy_released_eV": {"HSE06": 0.41, "DD-r²SCAN": 0.84, "HISS": 0.88, "r²SCAN": -0.21}, "barrier_on_the_curves_eV": {"DD-r²SCAN": 0.02, "HISS": 0.02}, "Marcus's_barrier_eV": {"HSE06": 0.1, "DD-r²SCAN": 0.02, "HISS": 0.02, "r²SCAN": 0.35}, "absorbed_light_that_frees_the_carrier_eV": {"HSE06": 1.52, "DD-r²SCAN": 2.03, "HISS": 2.11, "r²SCAN": 0.82}, "doubts_on_the_cross_section": "A point charge overstates the repulsion of so heavy or weakly screened a carrier.", "direct_multiphonon_cross_section_at_300_K_cm²": {"HSE06": "under 1e-24", "DD-r²SCAN": "under 1e-24", "HISS": "under 1e-24", "r²SCAN": "under 1e-24"}, "in_HSE06": {"coupling_eV_per_u½Å": 0.014, "coupling_taken_at": "C_N(+5)", "Sommerfeld_factor_at_300_K": 3.8e-10}}, "agreement_between_methods": {"the_level_lies": {"in the gap's lower half": "HSE06, DD-r²SCAN and HISS", "outside the gap": "r²SCAN"}, "the_lower_barrier_on_the_curves_is": {"the hole's": "HSE06, DD-r²SCAN, HISS and r²SCAN"}, "the_electron's_capture_is": {"inverted": "HSE06, DD-r²SCAN, HISS and r²SCAN"}, "the_hole's_capture_is": {"not inverted": "HSE06, DD-r²SCAN, HISS and r²SCAN"}, "range_of_λ_among_the_hybrids_as_percent_of_its_mean": 13}, "atoms_in_HSE06": {"orbital_that_takes_the_carrier": "By Löwdin's projections at x = 0.5 and one k-point, which can make like atoms differ, it has 18% on Al4 (mostly p), 17% on Al1 (mostly p), 11% on C1 (mostly p), 10% on Al3 (mostly p), 6% on N4 (mostly p) and 5% on N1 (mostly p), and 3% on the half of the atoms that is furthest from the defect.", "bonds_and_near_distances_that_change_most_Å_from_+5_to_+4": ["Al1–Al4 3.21 → 2.81", "N1–Al6 2.125 → 2.034", "Al5–N6 2.088 → 2.168", "N3–Al1 1.792 → 1.845", "Al5–Al8 2.614 → 2.660", "Al7–Al5 2.604 → 2.646", "Al2–N1 1.985 → 1.943"], "columns": "atom | place at x = 0, in Å from the defect's middle | move to x = 1, in Å | moments at x = 0 and 1, in μB | Bader charges likewise", "nearest_atoms": ["C1 | -0.31 -0.86 -0.32 | -0.03 -0.16 0.05 | 0.00 0.08 | 0.38 0.39", "N1 | -1.26 -1.74 0.05 | -0.11 -0.10 -0.05 | 0.00 0.04 | -1.86 -1.91", "N2 | 0.12 -0.89 -1.63 | -0.02 -0.06 0.03 | 0.00 0.01 | -1.91 -1.94", "Al1 | 0.79 -0.90 1.24 | 0.04 0.25 -0.06 | 0.00 0.20 | 2.37 2.03", "Al2 | -1.45 -1.96 -1.91 | -0.03 -0.01 -0.02 | 0.00 0.01 | 2.48 2.48", "Al3 | -1.55 1.94 1.03 | 0.13 -0.07 -0.03 | 0.00 0.09 | 2.42 2.35", "Al4 | 2.22 1.98 1.04 | -0.17 -0.10 -0.04 | 0.00 0.20 | 2.41 2.14", "N3 | 2.02 -1.88 0.38 | -0.01 0.05 0.02 | 0.00 0.01 | -2.46 -2.44", "Al5 | 0.29 0.88 -2.35 | 0.00 -0.03 0.08 | 0.00 0.02 | 2.48 2.47", "N4 | 1.84 1.73 2.80 | 0.03 0.02 0.04 | 0.00 0.07 | -2.47 -2.47", "N5 | 3.42 0.84 0.32 | 0.02 0.02 0.01 | 0.00 0.04 | -2.47 -2.47", "Al6 | -1.23 -3.68 0.91 | -0.01 0.02 -0.01 | 0.00 0.00 | 2.48 2.48", "N6 | 0.30 0.85 -4.44 | 0.00 -0.01 0.00 | 0.00 0.00 | -2.51 -2.51", "Al7 | -1.36 1.82 -4.13 | 0.01 -0.01 0.01 | 0.00 0.00 | 2.49 2.49", "Al8 | 1.97 1.82 -4.12 | -0.01 -0.01 0.02 | 0.00 0.00 | 2.48 2.48"]}, "curves_in_HSE06": {"columns": "x | Q in u½Å | the cell's energy in eV above its own minimum, of C_N(+5) | of C_N(+4). Brackets mark a point that the curve leaves out, as one charge's electrons are changing their state there or before it, and a dash one that wasn't obtained.", "points": ["-1.91 | -4.36 | 2.577 | –", "-1.37 | -3.14 | 1.385 | –", "-0.88 | -2.02 | 0.592 | (2.085)", "-0.42 | -0.96 | 0.136 | (1.444)", "0.00 | 0.00 | 0.000 | 0.906", "0.25 | 0.57 | 0.050 | 0.555", "0.50 | 1.15 | 0.200 | 0.262", "0.75 | 1.72 | 0.455 | 0.069", "1.00 | 2.29 | 0.816 | 0.000", "1.36 | 3.12 | 1.530 | 0.159", "1.69 | 3.88 | 2.396 | 0.616", "2.03 | 4.65 | (3.462) | 1.409", "2.38 | 5.45 | (4.762) | 2.594"]}, "host_crystal": {"primitive_cell_Å": ["3.1071 0.0000 0.0000", "-1.5536 2.6908 0.0000", "0.0000 0.0000 4.9789"], "supercell_matrix": [[-4, 0, 0], [1, -2, 2], [2, 5, 0]], "nearest_image_Å": 12.4, "means_over_directions_in_r²SCAN": {"optical_permittivity": 4.24, "static_permittivity": 8.23, "mean_longitudinal_optical_phonon_meV": 113}, "masses_of_one_band_and_valley_in_HSE06": {"electron": {"density_of_states": 0.3, "harmonic_mean": 0.3}, "hole": {"density_of_states": 1.6, "harmonic_mean": 0.64}}}, "notes_on_the_results": {"notes_with_values_in_HSE06_unless_they_name_another_method": ["In C_N(+5), C has left its site.", "This C_N(+4) lies 0.28 eV above the lowest that was found at that charge, and so is metastable. The level between the two charges' lowest states is at 0.13 eV from the valence band's edge.", "In C_N(+4), C has left its site.", "In HSE06, DD-r²SCAN, HISS and r²SCAN the charge correction of C_N(+5) is large or fits poorly, so the level is less sure.", "In HSE06, DD-r²SCAN, HISS and r²SCAN the charge correction of C_N(+4) is large or fits poorly, so the level is less sure.", "In HISS the carrier changes its orbital on the defect between the minima. The curves keep to one orbital, so barriers beyond that change are less sure.", "In r²SCAN the level lies outside the gap, so one of the two charges would give up its carrier to a band."]}, "run_times": ["HSE06 relaxation and search for lower electronic states in our DFT code, 4 runs (160 atoms): 21 to 31 s each on one H200.", "HSE06 in our DFT code: both charges' relaxations, the points of both curves, and the searches for lower electronic states (160 atoms): 96 s on one H200.", "HSE06 relaxation of the perfect supercell, and band edges in the primitive cell, in our DFT code (160 atoms): 16 s on one H200.", "HSE06 electron–phonon couplings with the band edges in our DFT code (160 atoms): 71 s on one H200.", "DD-r²SCAN in our DFT code: both charges' relaxations, the points of both curves, and the searches for lower electronic states (160 atoms): 131 s on one H200.", "DD-r²SCAN relaxation of the perfect supercell, and band edges in the primitive cell, in our DFT code (160 atoms): 17 s on one H200.", "HISS in our DFT code: both charges' relaxations, the points of both curves, and the searches for lower electronic states (160 atoms): 149 s on one H200.", "HISS relaxation of the perfect supercell, and band edges in the primitive cell, in our DFT code (160 atoms): 34 s on one H200.", "r²SCAN in our DFT code: both charges' relaxations, the points of both curves, and the searches for lower electronic states (160 atoms): 235 s on 32 vCPUs (AMD EPYC).", "r²SCAN relaxation of the perfect supercell, and band edges in the primitive cell, in our DFT code (160 atoms): 12 s on one H200."]}